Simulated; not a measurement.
{"material": "amorphous ZrO₂", "defect": "Cr in place of Zr", "method": "These results are calculated by density functional theory, in the hybrid HSE06 unless a key names another functional. The film is modelled by 6 periodic cells, with no surface, which were chosen from 12 for a low energy and a wide gap. First the learned potential PET-MAD-S 1.6 quenched them from the melt at about 70 K/ps, with springs to keep hot anions from pairing. r²SCAN then aged each by keeping whichever of over 100 local disturbances lowered it, and r²SCAN+rVV10 relaxed it to zero stress. Plain r²SCAN then relaxed its atoms once more. Each site is a random Zr atom of a cell. The film only relaxes about the defect, and isn't melted or annealed with it, so an impurity that was there during growth may be bonded otherwise. Our plane-wave PAW DFT code relaxed each charge at fixed volume and spin, first in r²SCAN (500 eV) from distorted starts and from the neighbouring charges' structures, and then in HSE06 (450 eV) from the best of those, and at some sites also from the bond that two holes make in the cell with nothing added, at Γ. Spin–orbit coupling and zero-point motion are left out. Charged cells have Kumagai and Oba's correction, and vertical levels that of Gake et al., both in our own code, with the film's dielectric constants from perturbation theory in r²SCAN, at Γ in one to three of its cells. A carrier that is trapped away from the defect gets a point charge of its own, even in a neutral cell. Where such a neutral has one pair and no spin, the defect's point charge is shifted by the dipole of the ions' moves. With a distant carrier the correction is rough, and can be off by more than the error stated below.", "known_error": "In our tests, mostly on vacancies, H and main-group guests in oxides and nitrides, a site's thermodynamic level in HSE06 moved by 0.05 eV in VASP at the same structures (root mean square), by 0.2 in a cell four times as large, and by 0.2 with 60% more starts, which moved a mean of six sites by 0.1. Most hardly moved, and a few by 1 eV or more. Those starts moved HSE06's vertical levels by 0.4 eV, and formation energies in both HSE06 and r²SCAN by 0.2, apart from two sites in Si₃N₄. Where we compared them, HSE06's gaps of such cells lay from about 1.5 eV under measured ones (SiO₂ and AlN) to about 1 over (Nb₂O₅), so whether a level near an edge is in a real film's gap isn't settled.", "check_against_measurements": "In HSE06, eleven vertical levels in amorphous oxides were 0.9 eV from measured absorption, photoemission and detrapping energies (root mean square), which misses our bar of 0.6, though an absorption also has the attraction that these leave out. The error in a change was 1.2 eV, against 2.1 for predicting none. HSE06's thermodynamic levels in two silicate glasses failed against redox potentials in melts: under 80% of pairs were in order, and changes were worse than predicting none. A melt compensates each charge and these cells don't, and the errors follow the defect's charge, by about 1 eV for each unit.", "definitions": "A level is the Fermi level at which two relaxed charges are equal in energy, whatever barrier lies between them. A vertical level keeps the atoms of its first charge, and has no attraction between electron and hole. Each method's edges are its own highest filled and lowest empty levels of the same cell with nothing added. They can be tail states, and they and the film's own traps can lie on the miscoordinated atoms that a fast quench leaves. U is the level at which a charge gains an electron less that at which it loses one. It is given only at sites where every carrier is on or beside the defect, and the spin on the Cr changes in both steps with no bond between anions made or broken, so its mean needn't be the difference of the mean levels. A carrier counts as spread if under about half of it lies in a sphere of 15 atoms' volume. So small a cell can't hold a shallow, hydrogen-like state. A state with no unpaired electron is spin-restricted. Each method has its own state of each charge, which is the lowest that it found before any correction, except that one with a spread carrier has to be 0.7 eV lower to count, and one with a carrier trapped elsewhere 0.5 eV. Charges that weren't tried can be lower, as the film itself can trap further carriers. A bond is any contact within 0.45 Å of the covalent radii's sum that no third atom bridges at over 80°. But two cations, or two anions, that have two N or O neighbours in common count as bonded only if they share a filled orbital near the gap. Formation energies have the Fermi level at the method's own valence edge, and exchange atoms with bcc Cr and ω-Zr. They leave out what the glass itself gained, where undoing the defect shows a gain. If the Cr held all the change, its formal valence would be the charge plus 4. An atom's spin or share is that in its Voronoi cell. Where a state lists contacts between the film's cations, two that have an N or O neighbour in common appear only if they share a filled orbital near the gap. A real bond can be missing from that list.", "charges_tried": ["+2", "+1", "0", "−1", "−2"], "site": "6 of 6", "place_angstrom": [4.86, 4.76, 6.45], "bonds_of_the_Zr_that_was_there_in_r2scan": "O at 2.03, O at 2.09, O at 2.14, O at 2.14, O at 2.21, O at 2.35, O at 2.40 Å", "the_host_cells_atoms_by_number_of_bonds_in_r2scan": {"O": {"2": 3, "3": 46, "4": 23}, "Zr": {"5": 1, "6": 15, "7": 19, "8": 1}}, "structure_before_relaxing_made_from_the_r2scan_host": {"lattice_angstrom": [[10.994, 0.081, 0.074], [0.081, 10.905, 0.126], [0.074, 0.126, 11.398]], "positions_angstrom": {"O1": [4.86, 6.27, 2.72], "O2": [1.33, 9.78, 9.16], "O3": [1.56, 4.63, 2.19], "O4": [8.63, 9.08, 5.44], "O5": [1.15, 8.59, 0.86], "O6": [3.17, 3.55, 7.18], "O7": [1.29, 1.63, 1.76], "O8": [3.25, 0.79, 4.55], "O9": [8.78, 1.88, 11.35], "O10": [1.94, 6.89, 8.3], "O11": [4.23, 0.2, 7.14], "O12": [4.74, 4.0, 4.58], "O13": [1.36, 8.25, 5.72], "O14": [10.68, 7.02, 3.38], "O15": [9.12, 9.49, 0.29], "O16": [6.85, 5.17, 5.95], "O17": [9.93, 2.84, 2.06], "O18": [4.96, 5.86, 8.53], "O19": [7.55, 9.6, 9.31], "O20": [2.74, 5.62, 5.71], "O21": [7.05, 10.8, 6.62], "O22": [7.15, 7.21, 10.56], "O23": [6.08, 8.7, 4.34], "O24": [2.41, 1.27, 8.63], "O25": [8.53, 10.79, 3.04], "O26": [8.61, 3.41, 7.22], "O27": [5.68, 0.13, 3.44], "O28": [7.58, 5.42, 1.07], "O29": [0.25, 1.06, 4.26], "O30": [7.29, 3.99, 10.38], "O31": [9.87, 10.48, 9.27], "O32": [3.7, 9.11, 5.3], "O33": [3.99, 8.4, 8.26], "O34": [10.1, 6.32, 1.08], "O35": [4.88, 6.81, 5.82], "O36": [9.74, 4.17, 11.08], "O37": [2.22, 6.03, 0.09], "O38": [5.79, 3.35, 7.77], "O39": [5.4, 1.76, 5.48], "O40": [8.26, 4.4, 3.23], "O41": [3.13, 10.69, 11.05], "O42": [10.56, 3.95, 4.82], "O43": [4.65, 7.76, 10.76], "O44": [3.84, 3.52, 2.21], "O45": [0.65, 4.57, 8.17], "O46": [1.56, 3.14, 10.99], "O47": [7.77, 1.54, 8.84], "O48": [0.28, 0.12, 0.01], "O49": [0.97, 2.34, 6.91], "O50": [8.19, 2.13, 5.07], "O51": [9.76, 0.25, 6.69], "O52": [10.43, 7.45, 10.1], "O53": [6.68, 10.76, 0.66], "O54": [9.17, 5.47, 8.89], "O55": [4.88, 5.27, 11.4], "O56": [10.93, 6.08, 6.26], "O57": [7.51, 7.74, 2.2], "O58": [3.2, 4.48, 9.71], "O59": [2.13, 3.36, 4.54], "O60": [9.99, 8.19, 7.39], "O61": [2.49, 6.91, 3.2], "O62": [8.65, 6.5, 4.8], "O63": [4.62, 2.54, 10.69], "O64": [10.85, 9.64, 4.29], "O65": [10.77, 2.22, 9.39], "O66": [2.59, 9.57, 2.97], "O67": [6.43, 2.47, 2.07], "O68": [5.2, 10.3, 9.78], "O69": [3.85, 0.82, 1.68], "O70": [1.78, 10.8, 6.7], "O71": [5.13, 8.7, 1.71], "O72": [6.96, 8.06, 7.41], "Zr73": [1.81, 3.17, 8.94], "Zr74": [8.81, 6.31, 2.68], "Zr75": [0.59, 2.77, 3.28], "Zr76": [10.78, 2.15, 0.3], "Zr77": [8.27, 11.0, 10.63], "Zr78": [2.06, 10.68, 1.35], "Zr79": [8.59, 9.63, 7.56], "Zr80": [4.85, 0.69, 11.36], "Zr81": [5.99, 8.37, 9.26], "Zr82": [1.09, 4.3, 6.12], "Zr83": [8.92, 3.3, 9.26], "Zr84": [1.01, 6.73, 1.73], "Zr85": [5.31, 10.55, 5.5], "Zr86": [2.97, 1.64, 6.38], "Zr87": [1.74, 10.13, 4.79], "Zr88": [10.83, 6.56, 8.28], "Zr89": [9.38, 0.24, 4.6], "Zr90": [4.16, 8.17, 3.35], "Zr91": [8.58, 4.17, 5.24], "Zr92": [4.9, 2.08, 3.3], "Zr93": [6.91, 7.29, 5.61], "Zr94": [7.09, 1.93, 6.89], "Zr95": [8.93, 6.11, 10.81], "Zr96": [6.99, 9.75, 2.47], "Zr97": [0.28, 0.51, 7.99], "Zr98": [10.95, 9.33, 10.79], "Zr99": [10.35, 7.87, 5.25], "Zr100": [8.01, 3.36, 1.32], "Zr101": [3.33, 10.3, 8.94], "Zr102": [2.94, 4.11, 0.49], "Zr103": [3.01, 7.53, 6.56], "Zr104": [3.26, 4.99, 3.58], "Zr105": [5.44, 4.09, 9.67], "Zr106": [3.37, 6.56, 9.74], "Zr107": [5.81, 6.78, 0.9], "Cr108": [4.86, 4.76, 6.45]}}, "gap_in_hse06_ev": 5.24, "gap_in_r2scan_ev": 4.07, "levels": [{"charges": "+2/+1", "above_valence_edge_in_hse06_ev": 0.62, "below_conduction_edge_in_hse06_ev": 4.62, "above_valence_edge_in_r2scan_ev": 0.22}, {"charges": "+1/0", "above_valence_edge_in_hse06_ev": 1.36, "below_conduction_edge_in_hse06_ev": 3.88, "above_valence_edge_in_r2scan_ev": 1.09}, {"charges": "0/−1", "above_valence_edge_in_hse06_ev": 1.99, "below_conduction_edge_in_hse06_ev": 3.25, "above_valence_edge_in_r2scan_ev": 1.6}, {"charges": "−1/−2", "above_valence_edge_in_hse06_ev": 3.45, "below_conduction_edge_in_hse06_ev": 1.79, "above_valence_edge_in_r2scan_ev": 2.91}], "vertical_levels": [{"from_charge": "+2", "to_charge": "+1", "above_valence_edge_in_hse06_ev": 2.8, "below_conduction_edge_in_hse06_ev": 2.44}, {"from_charge": "+1", "to_charge": "0", "above_valence_edge_in_hse06_ev": 2.43, "below_conduction_edge_in_hse06_ev": 2.81}, {"from_charge": "0", "to_charge": "+1", "above_valence_edge_in_hse06_ev": 0.34, "below_conduction_edge_in_hse06_ev": 4.9}, {"from_charge": "0", "to_charge": "−1", "above_valence_edge_in_hse06_ev": 3.56, "below_conduction_edge_in_hse06_ev": 1.68}, {"from_charge": "−1", "to_charge": "0", "above_valence_edge_in_hse06_ev": 0.7, "below_conduction_edge_in_hse06_ev": 4.54}, {"from_charge": "−1", "to_charge": "−2", "above_valence_edge_in_hse06_ev": 4.9, "below_conduction_edge_in_hse06_ev": 0.34}, {"from_charge": "−2", "to_charge": "−1", "above_valence_edge_in_hse06_ev": 1.91, "below_conduction_edge_in_hse06_ev": 3.33}], "u_by_charge_in_hse06_ev": {"0": 0.63, "−1": 1.45}, "states_in_hse06": [{"charge": "+2", "unpaired_electrons": 2, "lowest_of_the_charges_tried_at_fermi_levels": "below 0.62 eV", "formation_energy_in_r2scan_ev": 3.96, "correction_included_in_hse06_ev": 0.02, "bonds_of_the_added_Cr": "O at 1.74, O at 1.80, O at 1.83, O at 1.96, O at 2.00 Å", "new_bonds_between_anions": ["O39–O50 at 1.44 Å"], "atoms_with_most_spin": [{"atom": "Cr108", "spin": 1.94}], "other_minima": [{"uncorrected_energy_over_this_in_hse06_ev": -0.17, "unpaired_electrons": 2, "carriers": "some trapped elsewhere in the film"}, {"uncorrected_energy_over_this_in_hse06_ev": 0.14, "unpaired_electrons": 0}, {"uncorrected_energy_over_this_in_hse06_ev": 0.16, "unpaired_electrons": 0}], "unpaired_electrons_tried_in_either_method": [0, 2], "starts": {"HSE06": 4, "r²SCAN": 15}, "largest_force_ev_per_angstrom": 0.02, "relaxed_positions_of_atoms_that_moved_over_0.15_angstrom": {"O4": [8.76, 9.2, 5.43], "O6": [3.76, 3.41, 6.91], "O8": [3.73, 0.98, 4.62], "O11": [4.24, 0.32, 7.04], "O12": [4.69, 3.87, 4.45], "O13": [1.22, 8.16, 5.83], "O14": [10.58, 6.82, 3.5], "O16": [6.68, 5.01, 5.99], "O18": [5.13, 6.11, 8.8], "O20": [2.22, 5.62, 5.62], "O26": [8.84, 3.39, 7.25], "O27": [5.83, 0.18, 3.52], "O29": [0.4, 0.84, 4.2], "O34": [10.03, 6.46, 1.11], "O35": [4.52, 6.7, 5.36], "O38": [6.07, 3.21, 7.82], "O39": [6.27, 2.3, 5.3], "O40": [8.37, 4.47, 3.33], "O42": [10.42, 3.58, 4.82], "O47": [7.95, 1.53, 9.0], "O50": [7.69, 2.43, 5.06], "O51": [9.57, 0.44, 6.67], "O56": [10.31, 5.78, 6.26], "O59": [2.07, 3.25, 4.63], "O62": [8.32, 6.62, 4.82], "O64": [10.89, 9.43, 4.18], "O72": [6.82, 8.08, 7.31], "Zr80": [4.9, 0.73, 11.19], "Zr82": [0.81, 4.24, 6.07], "Zr83": [8.96, 3.36, 9.4], "Zr87": [1.7, 9.96, 4.79], "Zr89": [9.5, 0.0, 4.5], "Zr91": [8.69, 4.52, 5.39], "Zr92": [4.88, 2.04, 3.04], "Zr93": [6.49, 7.1, 5.66], "Zr94": [7.44, 1.86, 7.12], "Zr99": [10.23, 7.77, 5.28], "Zr103": [2.91, 7.38, 6.54], "Zr104": [3.14, 5.04, 3.71], "Cr108": [5.3, 3.81, 6.08]}}, {"charge": "+1", "unpaired_electrons": 1, "carriers": "on or beside the defect", "lowest_of_the_charges_tried_at_fermi_levels": "above 0.62 eV and below 1.36 eV", "formation_energy_in_r2scan_ev": 4.18, "correction_included_in_hse06_ev": -0.04, "bonds_of_the_added_Cr": "O at 1.66, O at 1.72, O at 1.79, O at 1.79, O at 1.93 Å", "atoms_with_most_spin": [{"atom": "Cr108", "spin": 1.04}], "other_minima": [{"uncorrected_energy_over_this_in_hse06_ev": 0.32, "unpaired_electrons": 1}, {"uncorrected_energy_over_this_in_hse06_ev": 1.89, "unpaired_electrons": 1}], "unpaired_electrons_tried_in_either_method": [1], "starts": {"HSE06": 3, "r²SCAN": 12}, "largest_force_ev_per_angstrom": 0.007, "relaxed_positions_of_atoms_that_moved_over_0.15_angstrom": {"O4": [8.77, 9.24, 5.43], "O6": [3.8, 3.54, 6.86], "O8": [3.46, 0.83, 4.57], "O11": [4.18, 0.3, 7.04], "O12": [4.76, 3.81, 4.43], "O16": [6.58, 4.86, 5.89], "O18": [5.12, 6.09, 8.78], "O20": [2.33, 5.63, 5.62], "O26": [8.82, 3.43, 7.23], "O35": [4.54, 6.72, 5.27], "O38": [6.14, 3.24, 7.82], "O39": [5.74, 2.04, 5.66], "O42": [10.54, 3.9, 4.68], "O47": [7.95, 1.5, 8.9], "O49": [1.03, 2.48, 6.97], "O50": [8.35, 2.13, 5.05], "O51": [9.59, 0.4, 6.75], "O56": [10.53, 5.97, 6.3], "O62": [8.35, 6.51, 4.81], "O70": [1.66, 10.9, 6.62], "O72": [6.85, 7.98, 7.29], "Zr80": [4.9, 0.72, 11.22], "Zr82": [0.87, 4.34, 6.06], "Zr86": [2.81, 1.66, 6.28], "Zr92": [4.87, 2.03, 3.06], "Zr93": [6.54, 7.04, 5.61], "Zr94": [7.48, 1.79, 6.95], "Cr108": [5.29, 3.63, 6.13]}}, {"charge": "0", "unpaired_electrons": 2, "carriers": "on or beside the defect", "lowest_of_the_charges_tried_at_fermi_levels": "above 1.36 eV and below 1.99 eV", "formation_energy_in_r2scan_ev": 5.26, "bonds_of_the_added_Cr": "O at 1.74, O at 1.80, O at 1.86, O at 1.87, O at 1.95 Å", "atoms_with_most_spin": [{"atom": "Cr108", "spin": 1.92}], "unpaired_electrons_tried_in_either_method": [0, 2], "starts": {"HSE06": 1, "r²SCAN": 13}, "largest_force_ev_per_angstrom": 0.017, "relaxed_positions_of_atoms_that_moved_over_0.15_angstrom": {"O4": [8.77, 9.25, 5.44], "O6": [3.67, 3.45, 7.0], "O8": [3.46, 0.83, 4.57], "O12": [4.7, 3.78, 4.41], "O16": [6.62, 4.88, 5.88], "O18": [5.14, 6.09, 8.8], "O20": [2.33, 5.63, 5.61], "O26": [8.8, 3.41, 7.23], "O27": [5.77, 0.21, 3.54], "O35": [4.55, 6.73, 5.29], "O38": [6.12, 3.22, 7.89], "O39": [5.7, 2.02, 5.69], "O47": [7.94, 1.48, 8.91], "O51": [9.59, 0.4, 6.75], "O56": [10.57, 5.99, 6.3], "O62": [8.37, 6.54, 4.8], "O70": [1.64, 10.89, 6.62], "O72": [6.86, 7.96, 7.3], "Zr82": [0.87, 4.33, 6.05], "Zr86": [2.84, 1.69, 6.3], "Zr92": [4.86, 2.07, 3.1], "Zr93": [6.55, 7.02, 5.62], "Zr94": [7.44, 1.79, 6.97], "Cr108": [5.27, 3.63, 6.18]}}, {"charge": "−1", "unpaired_electrons": 3, "carriers": "on or beside the defect", "lowest_of_the_charges_tried_at_fermi_levels": "above 1.99 eV and below 3.45 eV", "formation_energy_in_r2scan_ev": 6.86, "correction_included_in_hse06_ev": 0.17, "bonds_of_the_added_Cr": "O at 1.91, O at 1.92, O at 1.95, O at 1.98, O at 2.01 Å", "atoms_with_most_spin": [{"atom": "Cr108", "spin": 2.78}], "other_minima": [{"uncorrected_energy_over_this_in_hse06_ev": 0.11, "unpaired_electrons": 3}], "unpaired_electrons_tried_in_either_method": [1, 3], "starts": {"HSE06": 3, "r²SCAN": 14}, "largest_force_ev_per_angstrom": 0.016, "relaxed_positions_of_atoms_that_moved_over_0.15_angstrom": {"O4": [8.76, 9.26, 5.46], "O6": [3.39, 3.41, 7.15], "O8": [3.4, 0.8, 4.57], "O12": [4.69, 3.84, 4.42], "O16": [6.71, 4.93, 5.85], "O18": [5.16, 6.11, 8.84], "O20": [2.37, 5.62, 5.6], "O27": [5.77, 0.24, 3.56], "O35": [4.59, 6.74, 5.36], "O38": [6.01, 3.3, 7.94], "O39": [5.5, 1.97, 5.78], "O51": [9.63, 0.37, 6.75], "O56": [10.63, 6.0, 6.3], "O62": [8.42, 6.61, 4.78], "O70": [1.62, 10.86, 6.62], "O72": [6.87, 7.97, 7.32], "Zr82": [0.91, 4.3, 6.07], "Zr93": [6.59, 7.03, 5.63], "Zr94": [7.26, 1.85, 6.98], "Cr108": [5.15, 3.79, 6.27]}}, {"charge": "−2", "unpaired_electrons": 4, "carriers": "on or beside the defect", "lowest_of_the_charges_tried_at_fermi_levels": "above 3.45 eV", "formation_energy_in_r2scan_ev": 9.77, "correction_included_in_hse06_ev": 0.45, "bonds_of_the_added_Cr": "O at 1.98, O at 1.99, O at 2.03, O at 2.10, O at 2.50 Å", "atoms_with_most_spin": [{"atom": "Cr108", "spin": 3.64}], "unpaired_electrons_tried_in_either_method": [0, 2, 4], "starts": {"HSE06": 1, "r²SCAN": 12}, "largest_force_ev_per_angstrom": 0.032, "relaxed_positions_of_atoms_that_moved_over_0.15_angstrom": {"O4": [8.75, 9.27, 5.46], "O12": [4.75, 3.91, 4.41], "O16": [6.79, 5.03, 5.89], "O18": [5.16, 6.11, 8.85], "O20": [2.38, 5.65, 5.58], "O35": [4.61, 6.79, 5.34], "O38": [5.89, 3.24, 7.96], "O56": [10.65, 6.0, 6.28], "O62": [8.46, 6.68, 4.75], "O72": [6.85, 8.01, 7.32], "Zr93": [6.62, 7.07, 5.62], "Cr108": [5.06, 4.1, 6.36]}}]}